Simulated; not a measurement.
{"formula": "Nb3IrN", "space_group": "Cmcm", "property": "electric field gradients and quadrupole couplings", "method": {"name": "r²SCAN", "program": "dft", "known_error": "These runs use's own PAW data, which differ from the ground state's."}, "notes": ["The gradients are for atoms at rest. Vzz is the tensor's principal value of largest size. A coupling is the size of eQVzz/h, for the isotope's tabulated quadrupole moment Q (Stone, IAEA, INDC(NDS)-0833, 2021). A site's number counts its element's sites in the structure's order.", "Spin–orbit coupling is left out, which can move the gradients at and beside Ir. In our tests it moved some heavy elements' by next to nothing, and Bi's in Bi₂Se₃ by over half."], "caution": "Some of these results are doubtful; see the notes after them.", "structure": {"cell": {"a": 3.088, "b": 11.053, "c": 8.612}, "sites": [["Nb", "4c", 0, 0.0384, 0.25], ["Nb", "8f", 0, 0.3707, 0.0468], ["Ir", "4c", 0, 0.7455, 0.25], ["N", "4a", 0, 0, 0]], "relaxed_in": "r²SCAN", "starting_structure": "a calculated one from the Alexandria database"}, "values": {"sites": {"Nb1": {"Vzz_1e21_V_per_m2": 2.92, "asymmetry": 0.5, "isotope": "93Nb", "quadrupole_coupling_size_MHz": 22.6, "highest_NQR_line_MHz": 3.68}, "Nb2": {"Vzz_1e21_V_per_m2": 3.82, "asymmetry": 0.13, "isotope": "93Nb", "quadrupole_coupling_size_MHz": 29.6, "highest_NQR_line_MHz": 4.92}, "Ir": {"Vzz_1e21_V_per_m2": 28.4, "asymmetry": 0.62, "Vzz_axis": "along a", "isotope": "191Ir", "quadrupole_coupling_size_MHz": 560, "highest_NQR_line_MHz": 297}, "N": {"Vzz_1e21_V_per_m2": 0.6, "asymmetry": 0.66, "isotope": "14N", "quadrupole_coupling_size_MHz": 0.295, "highest_NQR_line_MHz": 0.27}}}, "ground_state": {"method": "r²SCAN", "program": "dft", "energy_above_hull_meV_per_atom": 62, "magnetic_order": "none"}, "notes_on_the_results": {"notes": ["By Löwdin's projections in the DFT code, Ir's d orbitals hold 7.86 electrons, and dxy + dx²−y² − (dxz + dyz)/2 − dz² is +0.04, with z along the axis of Vzz. These counts move charge from anions to cations, so they compare only between sites with like neighbours, and to about 0.03 electron. A positive imbalance makes Vzz more positive, but uneven p orbitals, which aren't counted, often outweigh it.", "The gradient at Ir is less sure than the known error says.", "At Nb1, Nb2 and N, a coarser mesh of k-points may change the gradient by up to a quarter, or by 0.04 × 10²¹ V/m² where it is small."]}, "run_times": {"this_property": ["r²SCAN single point with electric field gradients (10 atoms, 2,880 k-points): 60 s on 4 vCPUs (Intel Xeon).", "r²SCAN single point with electric field gradients on a coarser k-mesh as a check (10 atoms, 1,500 k-points): 2.5 min on 4 vCPUs (Intel Xeon).", "r²SCAN single point (10 atoms, 648 k-points): 61 s on 4 vCPUs (Intel Xeon).", "Together these used 18 vCPU-minutes."]}}